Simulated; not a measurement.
{"formula": "SrAgSb", "space_group": "P6_3/mmc", "property": "spin–orbit splittings at the band edges", "method": {"name": "r²SCAN with spin–orbit coupling", "program": "dft", "known_error": "In our tests on 11 semiconductors with no atom heavier than tellurium, r²SCAN's split-off energies were typically 5% under the measured ones (in Carrier and Wei, arXiv:cond-mat/0403409), while its gaps are usually too narrow, and its spin splittings have had only one test against measurement (Sakano et al., arXiv:1205.3005)."}, "notes": ["The bands, and so the gap, were made self-consistent with spin–orbit coupling, with no atom moved.", "The crystal has an inversion, which with time reversal keeps every level twofold, so no band's spins are split.", "The ground state's gap with the coupling is from another run, whose band edges were sought in another way.", "The remaining notes are on the crystal's structure and ground state.", "With spin–orbit coupling a gap in r²SCAN+rVV10 is usually too narrow, so it needn't be nearer the real one than the gap without."], "caution": "Some of these results are doubtful; see the notes after them.", "values": {"r²SCAN_gap_without_the_coupling_eV": 0.22, "r²SCAN_gap_with_the_coupling_eV": 0.06, "valence_top_at": "Γ", "conduction_bottom_at": "M", "valence_spin_splitting_meV": 0, "valence_spin_splitting_coefficient_α_eV_Å": 0, "conduction_spin_splitting_meV": 0, "conduction_spin_splitting_coefficient_α_eV_Å": 0}, "structure": {"cell": {"a": 4.762, "c": 8.562}, "sites": [["Sr", "2a", 0, 0, 0], ["Ag", "2c", "1/3", "2/3", 0.25], ["Sb", "2d", "1/3", "2/3", 0.75]], "relaxed_in": "r²SCAN+rVV10", "starting_structure": "a calculated one from the Open Quantum Materials Database"}, "ground_state": {"method": "r²SCAN+rVV10", "program": "dft", "energy_above_hull_meV_per_atom": 0, "magnetic_order": "none"}, "notes_on_the_results": {"notes": ["In so narrow a gap the coupling may have inverted the bands, which this calculation doesn't check.", "Without the coupling, neither edge is a threefold level that lies clear of the other bands, so no split-off energy is given.", "The remaining notes are on the crystal's structure and ground state.", "The crystal's relaxation began in space group P6_3mc with 6 atoms in the primitive cell, and ended within 0.03 Å of the higher symmetry of space group P6_3/mmc.", "Learned potentials relaxed some other structures of this formula and put them higher, and DFT didn't calculate them, so one may still be lower.", "In r²SCAN+rVV10, a gap as narrow as this crystal's is often half the real one, or less."]}, "run_times": {"this_property": ["r²SCAN single point, 2 runs (6 atoms): 8 s (75 k-points) and 9 s (320 k-points) on 4 vCPUs (AMD EPYC).", "r²SCAN single point with band energies, 2 runs (6 atoms, 196 k-points): 11 s (bands at 18 k-points) and 16 s (bands at 88 k-points) on 4 vCPUs (AMD EPYC).", "r²SCAN+SOC single point with band energies (6 atoms, 144 k-points, with a search for the band edges over many further k-points): 8 s on 16 vCPUs (AMD EPYC).", "Together these used 5.1 vCPU-minutes."]}}